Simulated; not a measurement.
{"formula": "Li2SiOS2", "space_group": "Cmc2_1", "property": "relaxed structure and formation energy", "method": {"name": "r²SCAN", "program": "dft", "known_error": "On compounds other than oxides and halides in our tests, it missed measured formation enthalpies by 0.06 eV per atom and volumes by 1.6% on average. Its competing phases and elements may have used any of our builds. Put on one zero, their energies agreed within 0.13 meV per atom in nine of ten, but about one magnetic run in fifty ended in another state."}, "notes": ["A learned potential took the relaxation's first steps, and DFT finished it. No distortion of lower symmetry was looked for, except any that an order of spins or orbitals brings, so the crystal may be unstable against one.", "The hull is built from a list of measured and predicted phases of these elements, in the same method. Most of those were relaxed by a learned potential and then loosely by DFT, which in a few left the potential's cell as it was.", "Our list of phases has no other structure of this formula, so none was compared.", "The gap in r²SCAN is typically 20 to 30% too narrow, by our tests."], "values": {"formation_energy_eV_per_atom": -1.725, "energy_above_hull_meV_per_atom": 39, "cohesive_energy_eV_per_atom": 4.49, "band_gap_eV": 4.14, "gap_is_direct": true, "least_direct_gap_eV": 4.14, "density_g_per_cm3": 1.98, "volume_Å3_per_atom": 17.03, "magnetic_order": "none", "dimensions_of_bonding": 3, "is_polar": true, "nearest_neighbours_Å": {"Si–O": 1.65, "Si–S": 2.09, "Li–S": 2.48}, "neighbours": {"Li": "4 S (1 at 2.48, 2 at 2.51 and 1 at 2.54 Å) and 1 O at 2.73 Å [distorted LiS₄O trigonal bipyramid]", "Si": "2 O at 1.65 and 1.66 Å (108° apart) and 2 S at 2.09 Å [SiO₂S₂ tetrahedron, angles 107 to 116°]", "O": "2 Si at 1.65 and 1.66 Å (133° apart) and 2 Li at 2.73 Å", "S": "1 Si at 2.09 Å and 4 Li (1 at 2.48, 2 at 2.51 and 1 at 2.54 Å)"}, "shortest_distances_of_other_pairs_Å": {"Si–Si": 3.04, "Li–Si": 3.22, "Li–Li": 3.24}, "lowest_mixture_of_other_formulas": [{"formula": "Li4SiS4", "space_group": "P-42_1c", "share_of_atoms": 0.75, "formation_energy_eV_per_atom": -1.344, "structure_is_by_analogy": true}, {"formula": "SiO2", "space_group": "P3_221", "share_of_atoms": 0.25, "formation_energy_eV_per_atom": -3.021, "structure_is_from": "the Materials Project"}], "energy_above_that_mixture_meV_per_atom": 39}, "structure": {"cell": {"a": 12.35, "b": 6.747, "c": 4.903}, "sites": [["Li", "8b", 0.1635, 0.1566, 0], ["Si", "4a", 0, 0.367, 0.423], ["O", "4a", 0, 0.4213, 0.0932], ["S", "8b", 0.1432, 0.2139, 0.504]], "relaxed_in": "r²SCAN", "before_relaxation": {"source": "a calculated one, made by putting other elements into a structure from the Materials Project or the Crystallography Open Database and relaxing it with the learned potential PET-OMat", "space_group": "Cmc2_1", "cell": {"a": 12.351, "b": 6.674, "c": 4.947}, "sites": [["Li", "8b", 0.1593, 0.1641, 0], ["Si", "4a", 0, 0.3644, 0.4227], ["O", "4a", 0, 0.4163, 0.0891], ["S", "8b", 0.1442, 0.2117, 0.5046]]}}, "notes_on_the_results": {"notes": ["Through its 1 O and 4 S, Li shares edges with 4 Li and 1 Si, and corners with 5 Li (Li–S/O–Li 95 to 159°) and 4 Si. Through its 2 O and 2 S, Si shares edges with 2 Li, and corners with 8 Li and 2 Si (Si–O–Si 133°).", "The formation energy is relative to bcc Li, diamond Si, O₂ molecules and orthorhombic S₈.", "No moments survive from a start with parallel spins.", "The band gap is direct, at the zone-boundary point k = (1, 0, 0). Here k is in the reciprocal axes of the conventional cell."]}, "run_times": {"relaxation_and_ground_state": ["The learned potential PET-MAD, first guess at the structure, which DFT may not use (12 atoms): 12 s on 4 vCPUs (AMD EPYC).", "r²SCAN single point, 2 runs (12 atoms): 8 s (48 k-points, spin-polarised) and 15 s (192 k-points) on 4 vCPUs (AMD EPYC).", "r²SCAN relaxation (12 atoms, 48 k-points, 7 steps): 9 s on 4 vCPUs (Intel Xeon 6975P-C).", "r²SCAN single point with band energies, 2 runs (12 atoms, 48 k-points): 6 s (bands at 4 k-points) and 16 s (bands at 69 k-points) on 4 vCPUs.", "Together these used 4.4 vCPU-minutes."]}}